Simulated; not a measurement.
{"formula": "TaV4W3", "space_group": "Pmmm", "property": "optical response and colour of a metal", "method": {"name": "r²SCAN", "program": "dft", "known_error": "In our tests on 21 metals, its reflectance near 633 nm missed the measured one by 4 percentage points in the median, but by 19 to 28 in copper, TiN and AuAl₂, and in an earlier test by 38 in VN."}, "notes": ["The spectrum is that of independent particles, without local fields or spin–orbit coupling. The free electrons' damping isn't calculated, but taken as 0.1 eV. The transitions between bands are smeared by 0.1 eV, and their lifetimes, which would smooth peaks and dips, are left out.", "A reflectance is a flat surface's at normal incidence, and the colour is that of its mirror reflection in daylight. They and ε are means over polarisations. The film is free-standing and has that mean ε, and the sunlight is AM1.5G. The sphere is far smaller than the wavelength, and a value for a range is a mean over photon energy. The dip is the lowest clear local minimum from 390 to 750 nm, and its place is only rough.", "The lowest plasmon is taken as the first energy at which ε₁ rises through zero with an ε₂ under 2, or under 5 if that zero is sharp. The strongest peak of energy loss can lie far higher. Over 8 eV ε₁ often grazes zero, so the plasmon can be many eV wide, and another zero could have counted. Its energy hasn't been tested against measurement."], "values": {"unscreened_plasma_energy_of_free_electrons_eV": 6.67, "least_unscreened_plasma_energy_over_polarisations_eV": 5.9, "polarisation_of_plasmon_and_onset": "along a", "lowest_plasmon_eV": 16.27, "interband_onset_eV": null, "reflectance_percent": {"450 nm": 54, "550 nm": 55, "633 nm": 54, "650 nm": 54}, "permittivity_at_633_nm": {"ε1": 3.3, "ε2": 24}, "dip_in_reflectance": {"wavelength_nm": 410, "reflectance_percent": 52}, "interband_ε2": {"0.5 eV": 70, "0.75 eV": 24, "1 eV": 20, "1.25 eV": 21, "1.5 eV": 20, "2 eV": 24, "3 eV": 20, "5 eV": 22}, "colour_CIELAB": {"L*": 79, "a*": -1, "b*": 1, "C*": 1}, "sunlight_absorbed_by_an_opaque_piece_percent": 36, "daylight_through_a_10_nm_film_percent": 18, "width_of_hyperbolic_range_eV": 0.0, "absorption_of_a_small_sphere_in_water_um2_per_um3": {"400 to 700 nm": 11, "700 to 1350 nm": 5.3}, "mean_interband_ε2_from_800_to_2500_nm": 25}, "structure": {"cell": {"a": 3.081, "b": 4.389, "c": 8.705}, "sites": [["Ta", "1a", 0, 0, 0], ["V", "1f", 0.5, 0.5, 0], ["V", "1h", 0.5, 0.5, 0.5], ["V", "2s", 0.5, 0, 0.2577], ["W", "1c", 0, 0, 0.5], ["W", "2r", 0, 0.5, 0.2501]], "relaxed_in": "r²SCAN", "starting_structure": "a calculated one from the Alexandria database"}, "ground_state": {"method": "r²SCAN", "program": "dft", "energy_above_hull_meV_per_atom": 73, "magnetic_order": "none"}, "notes_on_the_results": {"notes": ["The free electrons' plasma energy is 6.67 eV (7.4 along a, 6.6 along b and 5.9 along c). The plasmon is given for light polarised along a, where the crystal conducts best. That polarisation's ε₁ first rises through zero at 1.76 eV, but with an ε₂ of 21 that is too damped to count as a plasmon. The lowest zero that is sharp, or has little loss, is the plasmon at 16.27 eV.", "Up to 8 eV, the mean ε₂ of the transitions between bands has local peaks of 24 at 2.1 eV and 22 at 5.0 eV. For light polarised along a, the ε₂ of the transitions between bands is already over 1 at 0.3 eV, the lowest energy that is looked at, so no onset is given. A clear window, in which it stays under 1 just above the plasmon, is looked for only where the plasmon lies under 5 eV.", "Between 0.5 and 5 eV, a small sphere of it in water absorbs with its most prominent peak at 4.47 eV, where its cross-section for each volume is 31 μm² per μm³ and ε is −1.4 + 15i for the polarisation that absorbs most. The sphere's plasmon needs ε₁ near −3.5 and a small ε₂.", "From 4.54 eV to 4.80 eV, ε₁ is negative for one polarisation and positive for another, and that is the widest of several such stretches. But to count as hyperbolic it has to be larger in size than ε₂ in both, and no such range is 0.05 eV wide. Within that stretch it comes nearest at 4.60 eV, where ε is 1.0 + 16i along a, −0.09 + 16i along b and −1.1 + 16i along c."]}, "run_times": {"this_property": ["r²SCAN single point with independent-particle optics (8 atoms, 512 k-points, 133 bands, k·p interpolation between the k-points): 95 s on 4 vCPUs (AMD EPYC)."]}}